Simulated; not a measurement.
{"formula": "BaTi6O13", "space_group": "P-1", "property": "effective masses", "method": {"name": "r²SCAN without spin–orbit coupling or phonons, as the bare bands' conductivity masses, averaged over each edge's carriers at 300 K", "program": "The DFT code and BoltzTraP2 26.3.1"}, "notes": ["A carrier's mass is the harmonic mean over directions.", "The distance to the next band is the least at one k-point, among the states within 0.1 eV of the edge.", "Coordinates of k are in the reciprocal axes of the conventional cell.", "The remaining notes are on the crystal's structure and ground state.", "In a wide-gap oxide of Ti, V, Nb, Ta, Mo or W, the gap in r²SCAN is typically 0 to 15% below the measured edge of absorption, by our tests."], "caution": "Some of these results are doubtful; see the notes after them.", "structure": {"cell": {"a": 7.481, "b": 7.538, "c": 9.893, "alpha": 72.44, "beta": 74.54, "gamma": 60.99}, "sites": [["Ba", "2i", 0.1756, 0.0313, 0.1307], ["Ti", "2i", 0.092, 0.1554, 0.503], ["Ti", "2i", 0.1812, 0.3716, 0.7517], ["Ti", "2i", 0.255, 0.5079, 0.2793], ["Ti", "2i", 0.2907, 0.5411, 0.981], ["Ti", "2i", 0.3691, 0.7247, 0.5029], ["Ti", "2i", 0.4218, 0.9165, 0.7682], ["O", "2i", 0.0472, 0.4147, 0.3743], ["O", "2i", 0.0628, 0.6754, 0.1405], ["O", "2i", 0.1017, 0.8739, 0.5995], ["O", "2i", 0.1301, 0.5421, 0.8721], ["O", "2i", 0.1909, 0.7116, 0.3767], ["O", "2i", 0.2236, 0.1513, 0.6397], ["O", "2i", 0.2406, 0.8288, 0.8905], ["O", "2i", 0.3317, 0.9899, 0.3875], ["O", "2i", 0.3442, 0.2924, 0.1395], ["O", "2i", 0.3734, 0.1309, 0.853], ["O", "2i", 0.3817, 0.4457, 0.6092], ["O", "2i", 0.4446, 0.5827, 0.117], ["O", "2i", 0.4827, 0.2763, 0.3665]], "relaxed_in": "r²SCAN", "starting_structure": "a measured one from the Crystallography Open Database"}, "values": {"electron_mass_mₑ": 5.7, "electron_masses_by_direction_mₑ": {"at 8° from b": 3.3, "at 27° from the normal to the bc plane": 6.8, "at 18° from the normal to the ab plane": 14}, "electron_density_of_states_mass_mₑ": 9.4, "effective_density_of_conduction_states_at_300_K_per_cm3": 7.2e+20, "conduction_bottom_at": "zone-boundary point k = (0, 0.5, 0.5)", "distance_to_the_next_conduction_band_eV": 0.0, "hole_mass_mₑ": 4.1, "hole_masses_by_direction_mₑ": {"at 26° from a": 2.3, "at 42° from the normal to the ab plane": 5.7, "at 36° from the normal to the ac plane": 8.2}, "hole_density_of_states_mass_mₑ": 3.8, "effective_density_of_valence_states_at_300_K_per_cm3": 1.9e+20, "valence_top_at": "zone-boundary point k = (0, 0, 0.5)", "distance_to_the_next_valence_band_eV": 0.02}, "ground_state": {"method": "r²SCAN", "program": "dft", "energy_above_hull_meV_per_atom": 1, "magnetic_order": "none"}, "notes_on_the_results": {"notes": ["HSE06 puts the conduction bottom at zone-boundary point k = (0.5, 0.5, 0), so the electrons' masses may differ from these."], "on_the_method": {"known_error": "We have no test on bands as narrow as its electrons' and holes', whose masses depend strongly on the functional, and whose real carriers often hop as small polarons."}}, "run_times": {"this_property": ["r²SCAN single point with band energies, 6 runs (40 atoms, 3×3×3 k-mesh): from 12 s (bands at 1 k-point) to 82 s (bands at 320 k-points) on 16 vCPUs (AMD EPYC), summing to 4.9 min.", "BoltzTraP2, band interpolation and Boltzmann transport (40 atoms, 15 bands, 394 irreducible k-points): 9 s on 4 vCPUs (AMD EPYC).", "Together these used 79 vCPU-minutes."]}}